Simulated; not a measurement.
{"formula": "Tl2SrI8", "space_group": "C2/m", "property": "relaxed structure and formation energy", "method": {"name": "r²SCAN+rVV10", "program": "dft", "known_error": "On crystals of molecules or chains in our tests, it missed measured formation enthalpies by 0.07 eV per atom and volumes by 3% on average. Its competing phases and elements may have used any of our builds. Put on one zero, their energies agreed within 0.13 meV per atom in nine of ten, but about one magnetic run in fifty ended in another state."}, "notes": ["A learned potential took the relaxation's first steps, and DFT finished it. No distortion of lower symmetry was looked for, except any that an order of spins or orbitals brings, so the crystal may be unstable against one.", "The values with spin–orbit coupling rest on a further run, with no atom moved. All the others leave it out.", "The hull is built from a list of measured and predicted phases of these elements, in the same method. Most of those were relaxed by a learned potential and then loosely by DFT, which in a few left the potential's cell as it was.", "Without spin–orbit coupling, which lowers free atoms of Tl, Pb, Bi and Po, the cohesive energy is too high.", "A label such as I1 counts that element's sites, in the structure's order.", "Our list of phases has no other structure of this formula, so none was compared.", "The gap of a halide in r²SCAN+rVV10 is typically 25 to 35% too narrow, by our tests.", "With spin–orbit coupling a gap in r²SCAN+rVV10 is usually too narrow, so it needn't be nearer the real one than the gap without."], "caution": "Some of these results are doubtful; see the notes after them.", "values": {"formation_energy_eV_per_atom": -0.716, "energy_above_hull_meV_per_atom": 93, "cohesive_energy_eV_per_atom": 2.38, "band_gap_eV": 1.29, "gap_is_direct": false, "least_direct_gap_eV": 1.34, "density_g_per_cm3": 4.81, "volume_Å3_per_atom": 47.48, "magnetic_order": "none", "formation_energy_with_spin_orbit_eV_per_atom": -0.709, "band_gap_with_spin_orbit_eV": 1.16, "least_direct_gap_with_spin_orbit_eV": 1.2, "dimensions_of_bonding": 1, "is_polar": false, "nearest_neighbours_Å": {"Tl–I": 2.75, "Sr–I": 3.28}, "neighbours": {"Tl": "4 I (1 at 2.75, 1 at 2.82 and 2 at 2.85 Å) [TlI₄ tetrahedron, angles 103 to 112°]", "Sr": "6 I (4 at 3.28 and 2 at 3.29 Å) [SrI₆ octahedron, angles 85 to 95°]", "I1": "1 Tl at 2.82 Å and 1 Sr at 3.29 Å", "I2": "1 Tl at 2.75 Å", "I3": "1 Tl at 2.85 Å and 1 Sr at 3.28 Å"}, "lowest_mixture_of_other_formulas": [{"formula": "TlI3", "space_group": "Pnma", "share_of_atoms": 0.545, "formation_energy_eV_per_atom": -0.383, "structure_is_from": "the Materials Project"}, {"formula": "TlSr2I5", "space_group": "P2_1/c", "share_of_atoms": 0.364, "formation_energy_eV_per_atom": -1.652, "structure_is_from": "the Materials Project"}, {"formula": "I2", "share_of_atoms": 0.091}], "energy_above_that_mixture_meV_per_atom": 93}, "structure": {"cell": {"a": 12.731, "b": 11.414, "c": 7.191, "beta": 91.46}, "sites": [["Tl", "4i", 0.228, 0, 0.6096], ["Sr", "2a", 0, 0, 0], ["I", "4i", 0.2302, 0, 0.2176], ["I", "4i", 0.4271, 0, 0.7671], ["I", "8j", 0.1071, 0.1947, 0.7282]], "relaxed_in": "r²SCAN+rVV10", "before_relaxation": {"source": "a calculated one from the Alexandria database", "space_group": "C2/m", "cell": {"a": 13.689, "b": 12.159, "c": 7.488, "beta": 97.34}, "sites": [["Tl", "4i", 0.2184, 0, 0.6501], ["Sr", "2a", 0, 0, 0], ["I", "4i", 0.2158, 0, 0.2668], ["I", "4i", 0.4158, 0, 0.8015], ["I", "8j", 0.1074, 0.1832, 0.7608]]}}, "notes_on_the_results": {"notes": ["The crystal's relaxation moved far from the starting structure.", "Through its 4 I, Tl shares an edge with 1 Sr, and a corner with 1 Sr. Through its 6 I, Sr shares edges with 2 Tl, and corners with 2 Tl.", "The strongest bonds, judged by their lengths, form chains, and the shortest contact between those is I–I at 3.79 Å.", "The formation energy is relative to hcp Tl, fcc Sr (ferromagnetic in r²SCAN+rVV10, unlike the real metal; the moments lower that metal by about 8 meV per Sr atom) and solid I₂.", "No moments survive from a start with parallel spins.", "The band gap is indirect, from Γ to the zone-boundary point k = (0, 0, 0.5). The least direct gap lies at Γ. Here k is in the reciprocal axes of the conventional cell."]}, "run_times": {"relaxation_and_ground_state": ["The learned potential PET-MAD, first guess at the structure, which DFT may not use (11 atoms): 19 s on 4 vCPUs (Intel Xeon).", "r²SCAN+rVV10 single point, 2 runs (11 atoms): 29 s (18 k-points) and 33 s (16 k-points, spin-polarised) on 4 vCPUs (Intel Xeon).", "r²SCAN+rVV10 relaxation, 3 runs (11 atoms): from 9 s (16 k-points, 2 steps) to 33 s (16 k-points, 10 steps) on 16 vCPUs (Intel Xeon), summing to 56 s.", "r²SCAN+rVV10 single point with band energies, 2 runs (11 atoms, 16 k-points): 12 s (bands at 50 k-points) and 20 s (bands at 22 k-points) on 16 vCPUs (Intel Xeon).", "r²SCAN+rVV10+SOC single point with band energies, 2 runs (11 atoms, 18 k-points): 22 s (with a search for the band edges over many further k-points) and 29 s (bands at 10 k-points) on 16 vCPUs (Intel Xeon).", "Together these used 42 vCPU-minutes."]}}